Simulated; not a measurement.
{"property": "migration barrier of a dopant or an impurity", "host": "ZnSe", "host_structure": "zinc-blende", "guest": "Pt", "defect": "interstitial Pt", "charge": 0, "unpaired_electrons": 0, "choice_of_charge": "A rough first look in r²SCAN tried the charges +2, +1 and 0. This one was taken as the lowest of those over part of the gap. It needn't be the stable one at a given Fermi level.", "definition": "The highest point of the lowest path that was found on which the guest can travel without end in at least one direction, counted from the defect's lowest form (a form is a relaxed local minimum), at a fixed charge and spin. As for diffusion in equilibrium, the path needn't pass through that form, though a guest that starts there has to get out of it first. The guest may take a host atom's site while that atom stays beside it (within 3.3 Å for the lowest form, unless the path has a lower one, and about 4.7 Å on the way, or 0.3 Å more in the larger cell). It leaves out the energy to form the defect, and any trapping at others.", "method": "Plane-wave PAW DFT in our DFT code, on the host's r²SCAN lattice, with the supercell fixed and all atoms free. Forms were relaxed from many starts and joined by climbing-image elastic bands, in r²SCAN at 420 eV, in 64 sites with 2×2×2 k-points. The search then went on from its low forms and hops in 128 sites with one mean-value k-point. In all it took 84 relaxations and 61 bands in r²SCAN. r²SCAN's barrier is from single points on the deciding structures, at 520 eV with 2×2×2 k-points. HSE06's adds to each of those the change from r²SCAN to HSE06 in the 64-site cell, where both relaxed the forms and the bands. HSE06 had no search of its own. The barrier has no spin polarisation. Single points at 420 eV, with the searches' k-points, then tested the lowest form and the highest saddle against r²SCAN's triplet and, if that lay under 2.5 eV above, against a start with opposite spins. Warnings about magnetism can come from those. There is no zero-point, thermal, spin–orbit or added dispersion term.", "known_errors": "Against measured barriers of interstitials, r²SCAN missed 13 in covalent semiconductors, mostly silicon, by 0.11 eV on average (at worst 0.75 too low); 5 of H, Li and He in TiO₂, SnO₂ and In₂O₃ by 0.42 eV on average (at worst 1.15 too low); and 10 loosely measured ones, most in nitrides, by 0.43 eV on average (at worst 1.15 too low). HSE06 did about as well. None was of a halogen or in HfO₂, ZrO₂ or Al₂O₃, and a measured barrier can include trapping or be along a harder direction. The search can miss a lower form or path. A second one, with other random starts and twice the effort, moved 3 of 97 barriers by over 0.1 eV. VASP, on the same structures, came within 0.02 eV of 18 r²SCAN barriers of closed-shell defects in hosts with a gap, on average, and 0.11 at worst.", "migration_barrier_eV": {"r2SCAN": 0.66, "HSE06": 0.63}, "r2SCAN_barrier_is_for_travel": "in all three dimensions", "directions": {"about": "These are r²SCAN's as relaxed, and those by extent count from form A. Directions and planes are in the conventional cell, and stand for their equivalents, which together may span more dimensions than one path does. All but the lowest had a lighter search, and so are upper bounds.", "r2SCAN_barriers_by_extent_of_travel_eV": {"in all three dimensions": 0.7}}, "path": {"about": "Structures and energies here are r²SCAN's as relaxed, before the final single points, and energies count from form A. A letter stands for all of a form's copies by symmetry, and a hop may be taken either way. Up to five of the lowest forms are listed, with those on the path. Other atoms than those named may lie well off their sites.", "forms": {"A": {"r2SCAN_energy_eV": 0.0, "is": "Pt between the sites. Nearest to the guest are 1 Zn at 2.35 Å, 2 Se at 2.41 Å and 2 Zn at 2.71 Å."}, "B": {"r2SCAN_energy_eV": 0.15, "is": "Pt between the sites. Nearest to the guest are 3 Zn at 2.49 to 2.51 Å and 3 Se at 2.51 to 2.54 Å."}, "C": {"r2SCAN_energy_eV": 1.05, "is": "Pt 0.4 Å from a site of Zn, with a displaced Zn atom 2.4 Å from it. Nearest to the guest are 1 Zn at 2.37 Å and 4 Se at 2.50 to 2.63 Å."}}, "hops": [{"hop": 1, "between": ["A", "A"], "largest_moves": "Pt by 2.1 Å", "r2SCAN_energies_along_it_eV": [0.05, 0.14, 0.42, 0.7, 0.52, 0.23, 0.07, 0.0], "is_the_highest": true}, {"hop": 2, "between": ["A", "A"], "largest_moves": "Pt by 0.9 Å", "r2SCAN_energies_along_it_eV": [0.0, 0.06, 0.14, 0.08, 0.04]}, {"hop": 3, "between": ["A", "A"], "largest_moves": "Pt by 0.9 Å", "r2SCAN_energies_along_it_eV": [0.0, 0.02, 0.06, 0.03, 0.0]}], "a_sequence_of_hops_that_repeats": [1, 2, 3], "at_the_highest_saddle": "Nearest to the guest are 4 Zn at 2.40 to 2.69 Å, 1 Se at 2.48 Å and 2 Se at 2.83 to 2.85 Å."}, "r2SCAN_as_relaxed_by_sites_in_the_supercell_eV": {"64": 0.66, "128": 0.7, "64, for the larger cell's form and saddle": 0.66}, "structures": {"about": "The cells are the host's r²SCAN ones. The atoms are those within 4.5 Å of the guest, in Å from it, as r²SCAN relaxed them. The saddle needn't lie beside the lowest form.", "space_group": "F-43m (216)", "conventional_cell_ang": [[5.666, 0.0, 0.0], [0.0, 5.666, 0.0], [0.0, 0.0, 5.666]], "supercell_ang": [[0.0, 11.332, 11.332], [11.332, 0.0, 11.332], [11.332, 11.332, 0.0]], "lowest_form": ["Pt 0.00 0.00 0.00", "Zn 2.29 0.37 0.37", "Se 0.24 2.02 -1.30", "Se 0.24 -1.30 2.02", "Zn -1.04 -2.49 0.26", "Zn -1.05 0.26 -2.49", "Se -2.57 -1.11 -1.11", "Zn -1.06 3.21 0.36", "Zn -1.06 0.36 3.21", "Se -2.46 1.76 1.76", "Se 3.41 -1.13 -1.13", "Zn -3.90 0.35 0.35", "Zn 1.82 -2.46 -2.46", "Se 0.42 -1.09 -3.91", "Se 0.42 -3.91 -1.09", "Se 3.39 1.84 1.84"], "highest_saddle": ["Pt 0.00 0.00 0.00", "Zn 1.52 1.56 0.99", "Se -0.20 -0.19 2.47", "Zn -1.67 -1.66 0.92", "Zn 1.19 -1.53 -1.86", "Zn -1.53 1.20 -1.86", "Se 2.77 -0.10 -0.53", "Se -0.11 2.79 -0.54", "Se -0.20 -3.08 -0.53", "Se -3.09 -0.20 -0.53", "Se -0.16 -0.15 -3.40", "Zn 1.29 -1.61 3.75", "Zn -1.61 1.30 3.74", "Zn 4.11 -1.56 0.90"]}, "warnings_in_any_run_including_those_set_aside": {"cutoff_below_recommended": "The cutoff of 420 eV is below the recommended 500 eV.", "barrier_in_doubt": "The path is highest at an end point, so it has no barrier, to the accuracy of force_tolerance.", "neb_end_point": "The last end point is at least 0.107 eV higher than another geometry on the same side of the energy maximum, so the barrier from this end point is underestimated.", "lost_moment": "An atom or the cell lost its initial magnetic moment."}, "run_times": ["a first look at one charge, with several r²SCAN relaxations side by side, in our DFT code (65 atoms): 1,274 s on 16 vCPUs (AMD EPYC).", "a stretch of the search, which is many r²SCAN relaxations and elastic bands, in our DFT code, 5 runs (65 to 129 atoms): 3,312 to 6,371 s each on 16 vCPUs (AMD EPYC).", "r²SCAN single point, in our DFT code, 2 runs (65 atoms): 73 to 89 s each on 16 vCPUs (AMD EPYC).", "r²SCAN single point, at the higher cutoff and on the finer mesh, in our DFT code, 4 runs (129 atoms): 173 to 214 s each on 16 vCPUs (AMD EPYC).", "relaxations in r²SCAN and then in HSE06, in our DFT code, 2 runs (65 atoms): 362 to 377 s each on 16 vCPUs (AMD EPYC).", "elastic bands in r²SCAN and then in HSE06, with their ends' relaxations, in our DFT code, 2 runs (65 atoms): 1,400 to 1,702 s each on 16 vCPUs (AMD EPYC).", "HSE06 single point, in our DFT code (65 atoms): 275 s on 16 vCPUs (AMD EPYC).", "r²SCAN single points that test a closed shell against spin-polarised states, in our DFT code (129 atoms): 493 s on 16 vCPUs (AMD EPYC).", "r²SCAN and HSE06 single points that test a closed shell against spin-polarised states, in our DFT code, 2 runs (65 atoms): 1,665 to 1,700 s each on 16 vCPUs (AMD EPYC)."]}